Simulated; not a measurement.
{"formula": "Na4MgTeO6", "space_group": "C2", "property": "point defect", "of": {"defect": "Mg vacancy"}, "method": {"name": "r²SCAN supercell at one k-point, searched from several starting structures in PBEsol, corrected for its size, and set against HSE06's band edges", "program": "VASP 6.6.1, with our DFT code for the band edges and the permittivity, and pydefect 0.10.1 for the correction", "known_error": "This sort of defect wasn't checked systematically, but donors' levels deeper than 0.1 eV were 0.4 eV from measured ones on average, and anion vacancies' 0.6 eV, and localised holes were up to 0.8 eV too deep; formation energies were 0.5 eV off for Schottky and Frenkel pairs, nearly all in halides, and a like calculation of neutral oxygen vacancies was 0.8 eV off."}, "notes": ["Charges from +4 to −2 were calculated, in a supercell of 96 atoms whose images lie 10.9 Å apart. There, at one mean-value k-point, away from Γ, VASP relaxed 44 defect structures with PBEsol, and then, with r²SCAN, the best at each charge that the defect held. A relaxation stops, often at its first step in the second functional, once it is predicted to gain under 4 meV more in the first or 8 meV in the second, and that gain is counted. One that runs out of steps may have up to 50 meV left. The size correction (after Kumagai and Oba) uses a static permittivity of 6.8 to 10.8 by axis.", "At a charge of 0 or above, the vacancy's holes can bond the anions around it in many ways. So further starting structures brought those anions together, or moved one towards the empty site. The most promising new structures, if any, were also relaxed in r²SCAN, and count where it finds them clearly lower. A still lower one isn't ruled out.", "The remaining notes are on the crystal's structure and ground state.", "The gap in r²SCAN is typically 20 to 30% too narrow, by our tests."], "caution": "Some of these results are doubtful; see the notes after them.", "values": {"host_band_gap_eV": 4.6, "stable_charges": null, "transition_levels": [{"charges": "0/-1", "above_valence_band_eV": null, "below_conduction_band_eV": null}, {"charges": "-1/-2", "above_valence_band_eV": 2.64, "below_conduction_band_eV": 1.97, "kind": "hole localised at the defect"}], "formation_energy_with_fermi_level_at_valence_band_top_eV": {"+3": 2.29, "+2": 2.42, "0": null, "-1": 5.07, "-2": 7.71}, "formation_energy_with_fermi_level_in_mid_gap_eV": 2.77, "growth_for_these_energies": {"favours_the_defect": "most", "chemical_potentials_from_elements_at_0_K_eV": {"Mg": -5.12}, "in_equilibrium_with": ["O₂ gas at 1000 K and 1 bar", "solid Na₄TeO₅ from the Materials Project"]}, "opposite_growth": {"chemical_potentials_from_elements_at_0_K_eV": {"Mg": -3.52}, "in_equilibrium_with": ["solid MgO from the Materials Project", "solid Na₆TeO₆ (structure by analogy)", "solid Na₂Te from the Materials Project"], "adds_to_formation_energy_eV": 1.6}, "unpaired_electrons": {"-1": 1, "-2": 0}, "capture_of_a_carrier": {"charge_before": -1, "captures": "electron", "zero_phonon_line_eV": 1.97, "relaxation_energy_eV": 1.31, "mean_phonon_energy_meV": 57, "huang_rhys_factor": 22.9, "classical_barrier_to_nonradiative_capture_eV": 0.08, "emission_peak_if_radiative_eV": null, "emission_width_at_300_K_eV": null}}, "structure": {"cell": {"a": 5.449, "b": 9.397, "c": 5.67, "beta": 109.25}, "sites": [["Na", "2a", 0, 0, 0], ["Na", "2a", 0, 0.3177, 0], ["Na", "2a", 0, 0.6637, 0], ["Na", "2b", 0, 0.1597, 0.5], ["Mg", "2b", 0, 0.8273, 0.5], ["Te", "2b", 0, 0.4927, 0.5], ["O", "4c", 0.2001, 0.6477, 0.7077], ["O", "4c", 0.225, 0.4811, 0.296], ["O", "4c", 0.2361, 0.351, 0.709]], "relaxed_in": "r²SCAN", "starting_structure": "a guess, made by putting other elements into another crystal's structure, and relaxing or resizing it with learned potentials"}, "ground_state": {"method": "r²SCAN", "program": "our DFT code", "energy_above_hull_meV_per_atom": 0, "magnetic_order": "none"}, "notes_on_the_results": {"notes": ["Aligned by the mean electrostatic potential, HSE06's valence-band top lies 0.86 eV below r²SCAN's, and its conduction-band bottom 0.27 eV above r²SCAN's, whose gap is 3.48 eV with the supercell's settings. These values leave out spin–orbit coupling, which hardly changes the ground state's gap. Unless it is said below, a deep level stays put while those edges move, so its depth changes by that edge's shift.", "The level (0/−1) isn't given: a further hole may well be held like the one before it, but this method can't show how deeply. At the level (−1/−2) the hole is localised on a pair of O that were 2.67 Å apart. Its energy is taken from the orbital that it empties, in the distorted cell with that orbital filled, since r²SCAN would spread it out, and moves with the valence-band top from r²SCAN to HSE06.", "At a charge of −2, its 6 nearest O (at first 2.13 to 2.16 Å away) move about 0.2 Å outwards. At a charge of +2, one O atom nearby moves 2.0 Å, into the empty site, and then has 2 O at 1.47 to 1.54 Å. At a charge of +3, with one unpaired electron and 92% of the atoms' spin on three O, one O atom nearby moves 2.0 Å, into the empty site, and then has 2 O at 1.37 Å. At a charge of −1 the defect has the localised hole. It is shared by two O, which close from 2.67 to 2.41 Å and hold 66% and 27% of its orbital.", "At a charge of −1 the defect can capture an electron from the conduction-band bottom, which frees 1.97 eV. The atoms then move, by 2.5 amu^½ Å in mass-weighted distance, and give 1.31 eV to phonons, so the emission peaks at 0.66 eV. Of that relaxation, 0.39 eV is the correction for the cell's size, mostly for the ions' polarisation beyond it. The motion and its forces are only those within the cell. By the forces that set off that motion, the phonons' mean energy is 57 meV, and so the Huang–Rhys factor is 23. That makes the band 0.65 eV wide at half its height in the cold, and 0.72 eV at 300 K. The two states' parabolas cross 0.08 eV up, which is the classical barrier to capture without light. Any error in HSE06's gap passes into these energies. Stiff modes rule the phonons' mean energy, so the Huang–Rhys factor is a lower bound. By these energies so much of what the capture frees goes to phonons that it would hardly give light, so its peak and width are only for information. The electron is taken from its band's edge, though by this method it first traps itself in this crystal, by 0.48 eV, which would lower the zero-phonon line by as much. In our tests in GaN, this method's emission peaks were 0.15 to 0.9 eV too low.", "These further numbers aren't settled. By r²SCAN's own states, at +4, +3, +2, +1, 0, −1 and −2, without the trapped one, the metastable (0/−1) lies 0.51 eV above the valence-band top, and (+2/−1) lies 1.06 eV above the valence-band top.", "With the Fermi level at the conduction-band bottom, Na on Mg's site and a distant vacancy of Na together cost 1.3 eV less, so there this vacancy may turn into such a pair. By this method a hole also traps itself in the perfect crystal, by 1.04 eV, so no more than the rest of its depth binds it to the defect. Whether a charge more positive than 0 is stable isn't known, since that turns on an energy that this method can't give.", "These numbers aren't settled, and are only for information. The charges that came out stable are +3, +2, −1 and −2. With the Fermi level at the valence-band top, the formation energy came out at 3.58 eV at a charge of +1 and 4.82 eV or less at 0. A bound isn't a run's energy, but that of the next charge with a weakly bound carrier added. Counted from the valence-band top, the runs put the level (+3/+2) at 0.13 eV and the level (+2/−1) at 0.89 eV.", "O₂ is taken as no richer than at 1000 K and 1 bar, and all else is at 0 K. With the Fermi level less than 0.75 eV below the conduction-band bottom its energy is below zero, so it would form until it had pushed the Fermi level back.", "The size correction reaches 1.8 eV, so the energy at a charge of +3 is less sure. Only the nearest neighbours are listed, so longer bonds may be left out. HSE06 often makes so wide a gap too narrow, by a few tenths of an eV or, in the widest, by over 2 eV, so levels may lie further from one edge or both than is given, and one just inside the true gap may be missed. The edges' error also passes into the formation energies of charged states, and of those with a shallow or localised carrier.", "Another form of this crystal is 1 meV per atom lower, so this one may be unstable to a distortion that this supercell can't hold."]}, "run_times": {"this_property": ["Our DFT code, r²SCAN single point (12 atoms, 84 k-points): 12 s on 4 vCPUs (Intel Xeon).", "Our DFT code, HSE06 single point with band energies (12 atoms, 36 k-points, bands at 1 k-point): 48 s on 16 vCPUs (Intel Xeon).", "Our DFT code, r²SCAN single point with band energies (12 atoms, 135 k-points, bands at 4 k-points): 17 s on 4 vCPUs (Intel Xeon).", "Our DFT code, r²SCAN DFPT Γ-point phonons, permittivity and Born charges with their ground state (12 atoms, 84 k-points, further k-points of its own for the field's response): 41 s on 16 vCPUs (Intel Xeon).", "pydefect, finite-size charge corrections, 46 runs: 2 to 4 s each on 4 vCPUs, summing to 1.8 min.", "Its runs, timed or not, include those on the perfect crystal, and any on an element, but not those behind its hull of competing phases."]}}